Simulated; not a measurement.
{"formula": "Rb2CuIrCl6", "space_group": "P-3m1", "property": "orbital make-up of the electronic states", "method": {"name": "r²SCAN+rVV10, with Löwdin's projections of the states", "program": "our DFT code", "known_error": "In our tests on 61 crystals, our DFT code and VASP agreed within 0.05 eV on a centre and 1 point on a share nine times in ten, but another choice of orbitals often changes a share by 10 to 60% of itself, and typically moves a centre by 0.1 eV, or by 0.3 for an early metal's d and 0.7 for a metal's p."}, "notes": ["Our DFT code projects the states on free atoms' orbitals, made orthogonal by Löwdin's method, and our own script averages over energy, so counts and shares are approximate.", "A shell's centre is the mean energy of the middle 80% of its filled states, over all its element's atoms, and its marks are the means around their 10% and 90% points. Its count includes its share of the bonds, so a formally empty shell has one too.", "Energies are from the valence-band top, and states are counted down to −12 eV, or −17 for Rb 4p and Cl 3p. A shell may have gaps between its marks, so its centre is a mean and needn't be a level. Weight in a distant band can pull a mark far out, and the centre too.", "The shares of the highest filled and the lowest empty state are means over any states that are degenerate with them. Those within 0.3 eV can differ, since a flatter band nearby can outweigh that state.", "The rest of the states lies in shells that aren't named, such as most elements' outer s, or in no orbital, as between the atoms. Most metals' empty p shells aren't projected on, so their neighbours' counts and shares take in part of that weight.", "These states are calculated without spin–orbit coupling, which would split Ir 5d and Rb 4p.", "The remaining notes are on the crystal's structure and ground state.", "r²SCAN binds monovalent Cu in halides too weakly against divalent Cu and the metal, by 0.3 to 0.5 eV for each Cu atom in our tests against measurement. So it makes the real CuCl, CuBr and CuI unstable, and halides with less Cu too stable.", "r²SCAN+rVV10 puts Cu's and Ag's filled d levels too high, so such a compound's gap is typically 1 to 2 eV too narrow, and can close."], "values": {"filled_shells": {"Rb 4p": {"electrons_per_atom": 6.0, "centre_eV": -11.1, "lower_mark_eV": -11.1, "upper_mark_eV": -11.0}, "Cu 3d": {"electrons_per_atom": 9.9, "centre_eV": -0.59, "lower_mark_eV": -2.6, "upper_mark_eV": 0.0}, "Ir 5d": {"electrons_per_atom": 7.5, "centre_eV": -3.28, "lower_mark_eV": -6.1, "upper_mark_eV": -1.1}, "Cl 3p": {"electrons_per_atom": 5.5, "centre_eV": -4.31, "lower_mark_eV": -6.2, "upper_mark_eV": -2.3}}, "shares_within_0.3_eV_of_the_valence_band_top_percent": {"Cu 3d": 76, "Cl 3p": 19, "Ir 5d": 3, "the rest": 2}, "shares_within_0.3_eV_of_the_conduction_band_bottom_percent": {"Ir 5d": 52, "Cl 3p": 35, "Cu 3d": 1, "the rest": 11}, "shares_of_the_highest_filled_state_percent": {"Cu 3d": 69, "Cl 3p": 24, "Ir 5d": 6, "the rest": 1}, "shares_of_the_lowest_empty_state_percent": {"Ir 5d": 54, "Cl 3p": 33, "the rest": 13}}, "structure": {"cell": {"a": 6.889, "c": 5.929}, "sites": [["Rb", "2d", "1/3", "2/3", 0.259], ["Cu", "1a", 0, 0, 0], ["Ir", "1b", 0, 0, 0.5], ["Cl", "6i", 0.1619, 0.8381, 0.7316]], "relaxed_in": "r²SCAN+rVV10", "starting_structure": "a calculated one, made by putting other elements into a structure from the Materials Project or the Crystallography Open Database and relaxing it with the learned potential PET-OMat"}, "ground_state": {"method": "r²SCAN+rVV10", "program": "our DFT code", "energy_above_hull_meV_per_atom": 35, "magnetic_order": "none"}, "notes_on_the_results": {"notes": ["The highest energy at which Rb 4p holds most of the states is −11.03 eV, and the next band begins 3.80 eV above that."]}, "run_times": {"this_property": ["Our DFT code, r²SCAN+rVV10 single point with density of states (10 atoms, 5×5×5 k-mesh, 10×10×10 k-mesh for the density of states): 20 s on 16 vCPUs (Intel Xeon)."]}}